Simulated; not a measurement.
{"formula": "Co3(BO3)(PO4)", "space_group": "Cm", "property": "Bader charges", "method": {"name": "r²SCAN+U (U = 2.3 eV on Co), with Bader's analysis of the density", "program": "our DFT code", "known_error": "In our tests on over 100 crystals, our DFT code's and VASP's mean charges of an element differed by 0.01 e in the median, and by about 0.3 e at most, in perchlorates, where our DFT code's match a calculation with all the electrons."}, "notes": ["Sites are numbered by element in the order of the structure's list, and are given only where an element's atoms differ by 0.05 e or more.", "A Bader charge is not an oxidation state: in a salt it's usually smaller, and in an alloy it also counts how the atoms share the space.", "Our own script averages the atoms' charges, and gives any maximum of the density on a bond between two like atoms of a non-metal or metalloid to those atoms.", "The remaining notes are on the crystal's structure and ground state.", "In our tests on oxides, the gap in r²SCAN with a U missed measured ones by 0.5 eV on average, and was about as often too wide as too narrow.", "r²SCAN+U can choose the wrong magnetic order, or give one to a crystal that really has none."], "structure": {"cell": {"a": 9.823, "b": 12.694, "c": 4.899, "beta": 119.7}, "sites": [["Co", "4b", 0, 0.1106, 0], ["Co", "4b", 0.0176, 0.3578, 0.0544], ["Co", "4b", 0.1921, 0.2457, 0.693], ["B", "4b", 0.3593, 0.2829, 0.3561], ["P", "2a", 0.1898, 0, 0.693], ["P", "2a", 0.6527, 0, 0.7145], ["O", "2a", 0.044, 0, 0.7344], ["O", "2a", 0.1403, 0, 0.3417], ["O", "2a", 0.5669, 0, 0.9072], ["O", "2a", 0.8315, 0, 0.9358], ["O", "4b", 0.1061, 0.4002, 0.5111], ["O", "4b", 0.209, 0.2797, 0.1096], ["O", "4b", 0.2864, 0.0997, 0.8502], ["O", "4b", 0.3888, 0.2781, 0.6622], ["O", "4b", 0.4845, 0.2858, 0.3001]], "relaxed_in": "r²SCAN+U (U = 2.3 eV on Co)", "starting_structure": "a measured one from the Crystallography Open Database"}, "values": {"mean_charges_e": {"Co": 1.45, "B": 2.42, "P": 3.89, "O": -1.52}, "charges_of_unlike_sites_e": {"Co1": 1.45, "Co2": 1.47, "Co3": 1.42}, "mean_basin_volumes_Å3": {"Co": 9.9, "B": 1.7, "P": 2.7, "O": 14.0}}, "ground_state": {"method": "r²SCAN+U", "program": "our DFT code", "energy_above_hull_meV_per_atom": 5, "magnetic_order": "antiferromagnetic"}, "run_times": {"this_property": ["Our DFT code, r²SCAN+U single point with Bader charges (48 atoms, 84 k-points, spin-polarised): 2.6 min on 16 vCPUs (AMD EPYC)."]}}